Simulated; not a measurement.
{"formula": "Li2FeSiO4", "space_group": "P2_1/c", "property": "band gap", "method": {"name": "HSE06, without phonons or spin–orbit coupling", "program": "dft", "known_error": "In our tests on 44 magnetic insulators of 3d metals, HSE06 missed the measured gap, mostly an edge of absorption, by 0.7 eV on average, and was usually too wide."}, "notes": ["Whether the gap is direct is judged in the zone of the magnetic cell, which is twice as large as the crystal's primitive cell and folds its bands.", "Excitations within a partly filled d shell can absorb light far below this gap.", "The remaining notes are on the crystal's structure and ground state.", "r²SCAN+U can choose the wrong magnetic order, or give one to a crystal that really has none."], "caution": "The crystal's structure or ground state is in some doubt; see the notes after the results.", "values": {"band_gap_eV": 3.64, "gap_type": "indirect, but nearly direct", "least_direct_gap_eV": 3.65, "sizes_of_the_largest_moments_within_atomic_spheres_μB": {"Fe": 3.33}}, "structure": {"cell": {"a": 8.213, "b": 5.013, "c": 10.598, "beta": 130.09}, "sites": [["Li", "4e", 0.0016, 0.1921, 0.0863], ["Li", "4e", 0.4949, 0.2083, 0.3286], ["Fe", "4e", 0.2497, 0.2001, 0.4608], ["Si", "4e", 0.2493, 0.6914, 0.2913], ["O", "4e", 0.0333, 0.7016, 0.6132], ["O", "4e", 0.2481, 0.7154, 0.9388], ["O", "4e", 0.252, 0.1346, 0.7857], ["O", "4e", 0.4582, 0.6897, 0.8222]], "relaxed_in": "r²SCAN+U (U = 2.5 eV on Fe)", "starting_structure": "a calculated one from the Materials Project"}, "ground_state": {"method": "r²SCAN+U", "program": "dft", "energy_above_hull_meV_per_atom": 0, "band_gap_eV": 3.0, "magnetic_order": "antiferromagnetic"}, "notes_on_the_results": {"notes": ["The remaining notes are on the crystal's structure and ground state.", "The lowest calculated mixture of competing phases rests on the fitted energy of Fe, with which that metal's compounds are usually off by 0.1 eV for each of its atoms, and seldom by over 0.3. Alloys and other metal-rich compounds of Fe are left out in r²SCAN+U, and one of them might lower the mixture."]}, "run_times": {"this_property": ["HSE06 single point with band energies (64 atoms, 9 k-points, bands at 7 k-points, spin-polarised): 2.1 min on 32 vCPUs (AMD EPYC)."]}}